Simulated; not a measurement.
{"formula": "BaHf4(PO4)6", "space_group": "R-3", "property": "spin–orbit splittings at the band edges", "method": {"name": "r²SCAN with spin–orbit coupling", "program": "dft", "known_error": "In our tests on 11 semiconductors with no atom heavier than tellurium, r²SCAN's split-off energies were typically 5% under the measured ones (in Carrier and Wei, arXiv:cond-mat/0403409), while its gaps are usually too narrow, and its spin splittings have had only one test against measurement (Sakano et al., arXiv:1205.3005)."}, "notes": ["The bands, and so the gap, were made self-consistent with spin–orbit coupling, with no atom moved.", "The crystal has an inversion, which with time reversal keeps every level twofold, so no band's spins are split.", "Coordinates of k are in the reciprocal axes of the conventional cell.", "The remaining notes are on the crystal's structure and ground state.", "The gap in r²SCAN is typically 20 to 30% too narrow, by our tests."], "structure": {"cell": {"a": 8.625, "c": 24.012}, "sites": [["Ba", "3a", 0, 0, 0], ["Hf", "6c", 0, 0, 0.1508], ["Hf", "6c", 0, 0, 0.3516], ["P", "18f", 0.0037, 0.288, 0.7486], ["O", "18f", -0.0053, 0.8128, 0.9068], ["O", "18f", 0.0223, 0.8194, 0.1982], ["O", "18f", 0.0575, 0.2182, 0.3987], ["O", "18f", 0.0736, 0.2227, 0.7004]], "relaxed_in": "r²SCAN", "starting_structure": "a guess, made by putting other elements into another crystal's structure, and relaxing or resizing it with learned potentials"}, "values": {"r²SCAN_gap_without_the_coupling_eV": 5.83, "r²SCAN_gap_with_the_coupling_eV": 5.8, "valence_top_at": "zone-boundary point k = (0, 0.5, 1)", "conduction_bottom_at": "Γ", "valence_spin_splitting_meV": 0, "valence_spin_splitting_coefficient_α_eV_Å": 0, "conduction_spin_splitting_meV": 0, "conduction_spin_splitting_coefficient_α_eV_Å": 0}, "ground_state": {"method": "r²SCAN", "program": "dft", "energy_above_hull_meV_per_atom": 0, "magnetic_order": "none"}, "notes_on_the_results": {"notes": ["Without the coupling, neither edge is a threefold level that lies clear of the other bands, so no split-off energy is given."]}, "run_times": {"this_property": ["r²SCAN+SOC single point with band energies (35 atoms, 25 k-points, with a search for the band edges over many further k-points): 43 s on 16 vCPUs (AMD EPYC)."]}}